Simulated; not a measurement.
{"formula": "IrHCl4", "space_group": "C2/c", "property": "band gap", "method": {"name": "HSE06, without phonons or spin–orbit coupling, but for the values that name the coupling", "program": "dft", "known_error": "We have no test on such crystals, and in our tests on nine compounds of Pd, Pt or Ir without moments, none an oxide, fluoride or chloride, HSE06 missed the measured gap by 0.3 eV on average, either way."}, "notes": ["If this gap lies between the filled and the empty d levels of Ir, excitations within that shell can absorb light far below it.", "HSE06's band edges were sought on its k-mesh, at points where the ground state's bands lie at or near their edges, and where its own levels pointed to a narrower gap. So a place that symmetry doesn't fix is usually taken from those bands, and is only rough.", "The change that spin–orbit coupling makes to the gap is from HSE06 made self-consistent with it.", "Coordinates of k are in the reciprocal axes of the conventional cell."], "values": {"band_gap_eV": 3.49, "gap_type": "indirect", "valence_top_at": "near k = (0.53, 0.08, −0.03)", "conduction_bottom_at": "near k = (0.43, 0, −0.46)", "least_direct_gap_eV": 3.57, "least_direct_gap_at": "near k = (0.36, 0, −0.33)", "band_gap_with_spin_orbit_eV": 3.45, "least_direct_gap_with_spin_orbit_eV": 3.49}, "structure": {"cell": {"a": 5.486, "b": 16.433, "c": 6.117, "beta": 95.79}, "sites": [["Ir", "4e", 0, 0.0521, 0.25], ["H", "4e", 0, 0.6487, 0.25], ["Cl", "8f", 0.2327, 0.049, 0.5947], ["Cl", "8f", 0.2443, 0.1539, 0.1132]], "relaxed_in": "r²SCAN+rVV10", "starting_structure": "a calculated one from the Alexandria database"}, "ground_state": {"method": "r²SCAN+rVV10", "program": "dft", "energy_above_hull_meV_per_atom": 54, "band_gap_eV": 2.25, "band_gap_with_spin_orbit_eV": 2.21, "magnetic_order": "none"}, "run_times": {"this_property": ["HSE06 single point with band energies, 2 runs (12 atoms): 15 s (12 k-points, bands at 4 k-points) and 22 s (36 k-points, bands at 6 k-points) on 16 vCPUs (Intel Xeon).", "HSE06+SOC single point with band energies (12 atoms, 12 k-points, bands at 4 k-points): 75 s on 16 vCPUs (Intel Xeon).", "Together these used 30 vCPU-minutes."]}}